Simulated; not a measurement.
{"formula": "Mg2Rh2AgZn5", "space_group": "P4/mbm", "property": "relaxed structure and formation energy", "method": {"name": "r²SCAN", "program": "dft", "known_error": "On alloys and other crystals with few anions or none in our tests, it missed measured formation enthalpies by 0.05 eV per atom and volumes by 1.5% on average. Its competing phases and elements may have used any of our builds. Put on one zero, their energies agreed within 0.13 meV per atom in nine of ten, but about one magnetic run in fifty ended in another state."}, "notes": ["A learned potential took the relaxation's first steps, and DFT finished it. No distortion of lower symmetry was looked for, except any that an order of spins or orbitals brings, so the crystal may be unstable against one.", "The hull is built from a list of measured and predicted phases of these elements, in the same method. Most of those were relaxed by a learned potential and then loosely by DFT, which in a few left the potential's cell as it was.", "In our tests the cohesive energies of 22 transition metals missed by 0.4 eV per atom on average, and a compound carries its elements' errors in proportion.", "The states at the Fermi level are averaged over about 0.1 eV.", "A label such as Zn1 counts that element's sites, in the structure's order.", "The formation energy is relative to hcp Mg, fcc Rh, fcc Ag and hcp Zn.", "Our list of phases has no other structure of this formula, so none was compared."], "values": {"formation_energy_eV_per_atom": -0.289, "energy_above_hull_meV_per_atom": 82, "cohesive_energy_eV_per_atom": 2.74, "band_gap_eV": 0.0, "states_at_fermi_level_per_eV_per_atom": 0.31, "unenhanced_sommerfeld_coefficient_mJ_per_K2_per_mol_of_atoms": 0.74, "density_g_per_cm3": 7.22, "volume_Å3_per_atom": 15.85, "magnetic_order": "none", "dimensions_of_bonding": 3, "is_polar": false, "nearest_neighbours_Å": {"Rh–Zn": 2.53, "Mg–Rh": 2.6, "Ag–Zn": 2.77}, "neighbours": {"Mg": "3 Rh (1 at 2.60 and 2 at 2.66 Å), 10 Zn (2 at 2.93, 4 at 3.04 and 4 at 3.16 Å) and 2 Ag at 3.31 Å", "Rh": "6 Zn (2 at 2.53 and 4 at 2.56 Å), 3 Mg (1 at 2.60 and 2 at 2.66 Å) and 1 Rh at 3.13 Å", "Ag": "8 Zn at 2.77 Å and 4 Mg at 3.31 Å", "Zn1": "4 Rh at 2.53 Å, 4 Zn at 2.73 Å and 4 Mg at 2.93 Å", "Zn2": "2 Rh at 2.56 Å, 4 Zn (3 at 2.73 and 1 at 2.81 Å), 2 Ag at 2.77 Å and 4 Mg (2 at 3.04 and 2 at 3.16 Å)"}, "shortest_distances_of_other_pairs_Å": {"Rh–Ag": 3.53, "Mg–Mg": 3.98, "Ag–Ag": 3.98}, "lowest_mixture_of_other_formulas": [{"formula": "Mg2RhZn3", "space_group": "R-3m", "share_of_atoms": 0.419, "formation_energy_eV_per_atom": -0.399, "structure_is_from": "Alexandria"}, {"formula": "Rh2Zn5", "space_group": "Pbam", "share_of_atoms": 0.406, "formation_energy_eV_per_atom": -0.411, "structure_is_by_analogy": true}, {"formula": "Mg3Ag8", "space_group": "C2/m", "share_of_atoms": 0.118, "formation_energy_eV_per_atom": -0.133, "structure_is_from": "Alexandria"}, {"formula": "Mg2RhAg", "space_group": "P4/mmm", "share_of_atoms": 0.056, "formation_energy_eV_per_atom": -0.382, "structure_is_from": "OQMD"}], "energy_above_that_mixture_meV_per_atom": 82}, "structure": {"cell": {"a": 8.925, "c": 3.978}, "sites": [["Mg", "4g", 0.1704, 0.6704, 0], ["Rh", "4g", 0.3761, 0.8761, 0], ["Ag", "2a", 0, 0, 0], ["Zn", "2c", 0, 0.5, 0.5], ["Zn", "8j", 0.0742, 0.2029, 0.5]], "relaxed_in": "r²SCAN", "before_relaxation": {"source": "a calculated one from the Alexandria database", "space_group": "P4/mbm", "cell": {"a": 8.999, "c": 4.05}, "sites": [["Mg", "4g", 0.1708, 0.6708, 0], ["Rh", "4g", 0.3763, 0.8763, 0], ["Ag", "2a", 0, 0, 0], ["Zn", "2c", 0, 0.5, 0.5], ["Zn", "8j", 0.0737, 0.2036, 0.5]]}}, "notes_on_the_results": {"notes": ["No lower state came from starting with parallel or opposed spins."]}, "run_times": {"relaxation_and_ground_state": ["The learned potential PET-MAD, first guess at the structure, which DFT may not use (20 atoms): 15 s on 4 vCPUs (AMD EPYC).", "r²SCAN single point, 5 runs (20 atoms): from 22 s (108 k-points, light settings) to 44 s (108 k-points, spin-polarised, light settings) on 4 vCPUs (Intel Xeon), summing to 3.1 min.", "r²SCAN single point, 6 runs: from 13 s (20 atoms, 288 k-points) to 56 s (40 atoms, 54 k-points, spin-polarised, light settings) on 16 vCPUs (Intel Xeon), summing to 3.2 min.", "r²SCAN relaxation, 2 runs (20 atoms, 4 steps): 19 s (126 k-points) and 32 s (288 k-points) on 16 vCPUs (Intel Xeon).", "r²SCAN single point with band energies (20 atoms, 160 k-points, bands at 93 k-points): 30 s on 16 vCPUs (Intel Xeon).", "Together these used 87 vCPU-minutes."]}}